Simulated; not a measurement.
{"formula": "SrWO4", "space_group": "I4_1/a", "property": "surface energy and band edges", "of": {"face": "(1 0 1)", "termination": "Sr, with O at 0.13 Å beneath it as cut"}, "method": {"name": "r²SCAN on a slab, with HSE06 for the band edges that are marked so", "program": "dft", "known_error": "In our tests on ten faces, ionisation energies were on average 0.4 eV off in HSE06 and 0.8 in r²SCAN, and up to 1.1 and 1.7 too low (MgO), and seven faces' affinities 0.3 and 0.4 eV off on average, and up to 0.9 and 1.2; the surface energy is untested."}, "notes": ["The cut breaks 16.8 Sr–O (2.58 to 2.62 Å) bonds per nm², for the two new faces together.", "The slab is bare and stoichiometric. A learned potential (PET-OMat) chose its cut and starting positions, from which r²SCAN relaxed it, with its middle held. A reconstruction may have been missed.", "The values leave out spin–orbit coupling.", "The remaining notes are on the crystal's structure and ground state.", "In a wide-gap oxide of Ti, V, Nb, Ta, Mo or W, the gap in r²SCAN is typically 0 to 15% below the measured edge of absorption, by our tests."], "values": {"surface_energy_J_per_m2": 0.66, "ionisation_energy_eV": 6.06, "electron_affinity_eV": 1.09, "ionisation_energy_hse06_eV": 6.83, "electron_affinity_hse06_eV": 0.75, "gap_at_face_eV": 4.97, "tensile_surface_stress_averaged_over_directions_N_per_m": 0.0, "outer_atoms_move_out_from_slab_middle_A": {"Sr": -0.27}}, "structure": {"origin_choice": 2, "cell": {"a": 5.431, "c": 11.936}, "sites": [["Sr", "4a", 0, 0.25, 0.125], ["W", "4b", 0, 0.25, 0.625], ["O", "16f", 0.1411, 0.015, 0.7076]], "relaxed_in": "r²SCAN", "starting_structure": "a calculated one from the Materials Project", "slab": {"atoms": 60, "thickness_A": 24.7, "surface_cell": {"a": 5.43, "b": 7.1, "gamma": 112.5}}}, "ground_state": {"method": "r²SCAN", "program": "dft", "energy_above_hull_meV_per_atom": 0, "magnetic_order": "none"}, "run_times": {"this_property": ["The learned potential PET-OMat, screening and relaxations of candidate slabs, 3 runs (at most 128 atoms): from 2.1 min (1 face) to 9.5 min (13 faces) on 16 vCPUs, summing to 14 min.", "r²SCAN relaxation in a fixed cell, 6 runs (9 k-points, cell with vacuum): from 13 s (24 atoms, 5 steps) to 2.2 min (72 atoms, 4 steps) on 16 vCPUs (AMD EPYC), summing to 5.0 min.", "r²SCAN single point, 6 runs: from 4 s (12 atoms, 60 k-points) to 14 s (36 atoms, 6 k-points, cell with vacuum) on 4 vCPUs (AMD EPYC), summing to 49 s.", "r²SCAN single point, 6 runs (cell with vacuum): from 9 s (36 atoms, 12 k-points) to 30 s (72 atoms, 9 k-points) on 16 vCPUs (AMD EPYC), summing to 96 s.", "r²SCAN single point with band energies, 3 runs (cell with vacuum): from 41 s (36 atoms, 16 k-points, bands at 38 k-points) to 3.0 min (72 atoms, 9 k-points, bands at 20 k-points) on 16 vCPUs, summing to 4.6 min.", "r²SCAN single point with band energies, 2 runs (12 atoms, bands at 1 k-point): 2 s (32 k-points) and 3 s (4×4×4 k-mesh) on 4 vCPUs (AMD EPYC).", "HSE06 single point with band energies (12 atoms, 32 k-points, bands at 1 k-point): 13 s on 16 vCPUs (AMD EPYC).", "HSE06 single point, 3 runs (cell with vacuum): from 87 s (24 atoms, 9 k-points) to 9.3 min (48 atoms, 4 k-points) on 16 vCPUs (AMD EPYC), summing to 13 min.", "Together these used 10 vCPU-hours.", "These runs were for 3 cuts of its faces together."]}}